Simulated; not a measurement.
{"formula": "Y4Ga3Sn", "space_group": "Pmm2", "property": "Bader charges", "method": {"name": "r²SCAN, with Bader's analysis of the density", "program": "our DFT code", "known_error": "In our tests on over 100 crystals, our DFT code's and VASP's mean charges of an element differed by 0.01 e in the median, and by about 0.3 e at most, in perchlorates, where our DFT code's match a calculation with all the electrons."}, "notes": ["Sites are numbered by element in the order of the structure's list, and are given only where an element's atoms differ by 0.05 e or more.", "A Bader charge is not an oxidation state: in a salt it's usually smaller, and in an alloy it also counts how the atoms share the space.", "Our own script averages the atoms' charges, and gives any maximum of the density on a bond between two like atoms of a non-metal or metalloid to those atoms.", "Electrons between the atoms, as in an electride, count as an atom's unless the density has a maximum there.", "The values leave out spin–orbit coupling."], "caution": "The crystal's structure or ground state is in some doubt; see the notes after the results.", "values": {"mean_charges_e": {"Y": 1.56, "Ga": -1.53, "Sn": -1.64}, "charges_of_unlike_sites_e": {"Ga1": -1.58, "Ga2": -1.41, "Ga3": -1.59}, "mean_basin_volumes_Å3": {"Y": 18.1, "Ga": 30.2, "Sn": 35.5}}, "structure": {"cell": {"a": 4.114, "b": 4.394, "c": 10.985}, "sites": [["Y", "1a", 0, 0, 0], ["Y", "1b", 0, 0.5, 0.4908], ["Y", "1c", 0.5, 0, 0.7091], ["Y", "1d", 0.5, 0.5, 0.2228], ["Ga", "1a", 0, 0, 0.281], ["Ga", "1b", 0, 0.5, 0.767], ["Ga", "1c", 0.5, 0, 0.4288], ["Sn", "1d", 0.5, 0.5, 0.9313]], "relaxed_in": "r²SCAN", "starting_structure": "a calculated one from the Alexandria database"}, "ground_state": {"method": "r²SCAN", "program": "our DFT code", "energy_above_hull_meV_per_atom": 10, "magnetic_order": "ferromagnetic", "kind_of_order_is_decided_in_this_method": false}, "notes_on_the_results": {"notes": ["The remaining notes are on the crystal's structure and ground state.", "The magnetic order is undecided, since the lowest states are too close to rank with confidence. DFT often gives a metal weak moments that the real one lacks, so this one's may not be real."]}, "run_times": {"this_property": ["Our DFT code, r²SCAN single point with Bader charges (8 atoms, 432 k-points, spin-polarised): 49 s on 16 vCPUs (AMD EPYC)."]}}